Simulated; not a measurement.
{"series": "Grain boundaries in W (bcc): symmetric tilt about [1-10]", "what_changes": "the tilt angle, which is 0° on (001)", "about": "These values are gathered from the members' own records, and the series may have further members that aren't given here. A pair of members is compared in the methods that have both. The methods disagree on it if two put it in opposite orders, each by more than any stated margin, and it's otherwise too close to tell if one is within that margin. Signs are counted likewise. A percentage is null where the mean size is within the margin. Agreement between methods doesn't show that they're right.", "quantities": [{"quantity": "the boundary's energy, in J/m²", "methods_and_checks": ["DFT at 0 K in the DFT code, on the lowest form that a search with potentials found, but for any that was set aside. r²SCAN relaxed it, and PBEsol and RPBE are single points, scaled to their own bulk volumes. The parted faces keep the boundary's repeat, with no larger reconstruction, and may keep part of the boundary. This sort missed its lab check, of clean boundaries in metals. The median of three of our higher-energy boundaries stood for a polycrystal. The energies were measured hot, and ours are at 0 K. Works of separation are unchecked."], "members": [{"member": "13.4°, Σ73 (1 1 12)[1-10] symmetric tilt boundary", "note": "The grains are distorted even in their middles (an atom's neighbours lie up to 0.13 Å from their places), so the two boundaries interact. ", "r²SCAN": 2.131, "PBEsol": 2.061, "RPBE": 1.915}, {"member": "16.1°, Σ51 (1 1 10)[1-10] symmetric tilt boundary", "r²SCAN": 2.299, "PBEsol": 2.195, "RPBE": 2.042}, {"member": "20.1°, Σ33 (118)[1-10] symmetric tilt boundary", "r²SCAN": 2.571, "PBEsol": 2.476, "RPBE": 2.296}, {"member": "22.8°, Σ51 (117)[1-10] symmetric tilt boundary", "r²SCAN": 2.702, "PBEsol": 2.597, "RPBE": 2.407}, {"member": "26.5°, Σ19 (116)[1-10] symmetric tilt boundary", "r²SCAN": 2.741, "PBEsol": 2.633, "RPBE": 2.435}, {"member": "31.6°, Σ27 (115)[1-10] symmetric tilt boundary", "r²SCAN": 2.909, "PBEsol": 2.803, "RPBE": 2.585}, {"member": "38.9°, Σ9 (114)[1-10] symmetric tilt boundary", "r²SCAN": 2.654, "PBEsol": 2.543, "RPBE": 2.341}, {"member": "44.0°, Σ57 (227)[1-10] symmetric tilt boundary", "r²SCAN": 2.789, "PBEsol": 2.675, "RPBE": 2.468}, {"member": "46.0°, Σ59 (3 3 10)[1-10] symmetric tilt boundary", "r²SCAN": 2.794, "PBEsol": 2.672, "RPBE": 2.473}, {"member": "50.5°, Σ11 (113)[1-10] symmetric tilt boundary", "r²SCAN": 2.6, "PBEsol": 2.478, "RPBE": 2.298}, {"member": "55.9°, Σ41 (338)[1-10] symmetric tilt boundary", "r²SCAN": 2.482, "PBEsol": 2.356, "RPBE": 2.193}, {"member": "61.0°, Σ97 (5 5 12)[1-10] symmetric tilt boundary", "r²SCAN": 2.148, "PBEsol": 2.02, "RPBE": 1.889}, {"member": "70.5°, Σ3 (112)[1-10] symmetric tilt boundary", "r²SCAN": 0.831, "PBEsol": 0.744, "RPBE": 0.708}, {"member": "80.6°, Σ43 (335)[1-10] symmetric tilt boundary", "r²SCAN": 2.137, "PBEsol": 2.031, "RPBE": 1.897}, {"member": "83.0°, Σ57 (558)[1-10] symmetric tilt boundary", "r²SCAN": 2.291, "PBEsol": 2.185, "RPBE": 2.037}, {"member": "86.6°, Σ17 (223)[1-10] symmetric tilt boundary", "r²SCAN": 2.442, "PBEsol": 2.343, "RPBE": 2.176}, {"member": "89.4°, Σ99 (7 7 10)[1-10] symmetric tilt boundary", "r²SCAN": 2.557, "PBEsol": 2.434, "RPBE": 2.269}, {"member": "93.4°, Σ17 (334)[1-10] symmetric tilt boundary", "r²SCAN": 2.607, "PBEsol": 2.512, "RPBE": 2.322}, {"member": "97.0°, Σ57 (445)[1-10] symmetric tilt boundary", "r²SCAN": 2.698, "PBEsol": 2.578, "RPBE": 2.395}, {"member": "99.4°, Σ43 (556)[1-10] symmetric tilt boundary", "r²SCAN": 2.676, "PBEsol": 2.554, "RPBE": 2.372}, {"member": "102.1°, Σ81 (778)[1-10] symmetric tilt boundary", "r²SCAN": 2.689, "PBEsol": 2.564, "RPBE": 2.382}, {"member": "109.5°, Σ3 (111)[1-10] symmetric tilt boundary", "r²SCAN": 2.584, "PBEsol": 2.456, "RPBE": 2.274}, {"member": "117.6°, Σ67 (776)[1-10] symmetric tilt boundary", "r²SCAN": 2.722, "PBEsol": 2.596, "RPBE": 2.41}, {"member": "121.0°, Σ33 (554)[1-10] symmetric tilt boundary", "r²SCAN": 2.772, "PBEsol": 2.648, "RPBE": 2.459}, {"member": "124.1°, Σ41 (443)[1-10] symmetric tilt boundary", "r²SCAN": 2.781, "PBEsol": 2.65, "RPBE": 2.464}, {"member": "129.5°, Σ11 (332)[1-10] symmetric tilt boundary", "r²SCAN": 2.578, "PBEsol": 2.447, "RPBE": 2.279}, {"member": "134.0°, Σ59 (553)[1-10] symmetric tilt boundary", "r²SCAN": 2.872, "PBEsol": 2.73, "RPBE": 2.549}, {"member": "136.0°, Σ57 (774)[1-10] symmetric tilt boundary", "r²SCAN": 2.937, "PBEsol": 2.799, "RPBE": 2.61}, {"member": "141.1°, Σ9 (221)[1-10] symmetric tilt boundary", "r²SCAN": 2.921, "PBEsol": 2.772, "RPBE": 2.574}, {"member": "145.1°, Σ89 (994)[1-10] symmetric tilt boundary", "r²SCAN": 2.999, "PBEsol": 2.87, "RPBE": 2.674}, {"member": "148.4°, Σ27 (552)[1-10] symmetric tilt boundary", "r²SCAN": 2.88, "PBEsol": 2.734, "RPBE": 2.54}, {"member": "153.5°, Σ19 (331)[1-10] symmetric tilt boundary", "r²SCAN": 2.812, "PBEsol": 2.68, "RPBE": 2.492}, {"member": "157.2°, Σ51 (772)[1-10] symmetric tilt boundary", "r²SCAN": 2.699, "PBEsol": 2.583, "RPBE": 2.406}, {"member": "159.9°, Σ33 (441)[1-10] symmetric tilt boundary", "r²SCAN": 2.606, "PBEsol": 2.496, "RPBE": 2.327}, {"member": "162.1°, Σ83 (992)[1-10] symmetric tilt boundary", "r²SCAN": 2.458, "PBEsol": 2.356, "RPBE": 2.198}, {"member": "163.9°, Σ51 (551)[1-10] symmetric tilt boundary", "note": "The grains are distorted even in their middles (an atom's neighbours lie up to 0.13 Å from their places), so the two boundaries interact. ", "r²SCAN": 2.351, "PBEsol": 2.259, "RPBE": 2.104}], "agreement": {"margin": 0.02, "all methods": {"on_each_member's_sign": {"agree": 36, "disagree": 0}, "on_each_pair's_order": {"agree": 582, "disagree": 0, "too_close_to_tell": 48}}, "PBEsol against r²SCAN": {"on_each_member's_sign": {"agree": 36, "disagree": 0}, "on_each_pair's_order": {"agree": 587, "disagree": 0, "too_close_to_tell": 43}, "mean_difference": -0.116, "mean_absolute_difference_as_percent_of_the_mean_size": 4.5, "mean_absolute_difference_in_changes_between_members_as_percent_of_their_mean_size": 5.7}, "RPBE against r²SCAN": {"on_each_member's_sign": {"agree": 36, "disagree": 0}, "on_each_pair's_order": {"agree": 588, "disagree": 0, "too_close_to_tell": 42}, "mean_difference": -0.291, "mean_absolute_difference_as_percent_of_the_mean_size": 11.3, "mean_absolute_difference_in_changes_between_members_as_percent_of_their_mean_size": 12.1}}}, {"quantity": "the work of separation, in J/m²", "methods_and_checks": ["DFT at 0 K in the DFT code, on the lowest form that a search with potentials found, but for any that was set aside. r²SCAN relaxed it, and PBEsol and RPBE are single points, scaled to their own bulk volumes. The parted faces keep the boundary's repeat, with no larger reconstruction, and may keep part of the boundary. This sort missed its lab check, of clean boundaries in metals. The median of three of our higher-energy boundaries stood for a polycrystal. The energies were measured hot, and ours are at 0 K. Works of separation are unchecked."], "members": [{"member": "13.4°, Σ73 (1 1 12)[1-10] symmetric tilt boundary", "note": "The grains are distorted even in their middles (an atom's neighbours lie up to 0.13 Å from their places), so the two boundaries interact. ", "r²SCAN": 6.35, "PBEsol": 6.48, "RPBE": 5.52}, {"member": "16.1°, Σ51 (1 1 10)[1-10] symmetric tilt boundary", "r²SCAN": 6.17, "PBEsol": 6.34, "RPBE": 5.38}, {"member": "20.1°, Σ33 (118)[1-10] symmetric tilt boundary", "r²SCAN": 5.86, "PBEsol": 6.02, "RPBE": 5.1}, {"member": "22.8°, Σ51 (117)[1-10] symmetric tilt boundary", "r²SCAN": 5.68, "PBEsol": 5.86, "RPBE": 4.94}, {"member": "26.5°, Σ19 (116)[1-10] symmetric tilt boundary", "r²SCAN": 5.56, "PBEsol": 5.76, "RPBE": 4.85}, {"member": "31.6°, Σ27 (115)[1-10] symmetric tilt boundary", "r²SCAN": 5.34, "PBEsol": 5.52, "RPBE": 4.64}, {"member": "38.9°, Σ9 (114)[1-10] symmetric tilt boundary", "r²SCAN": 5.47, "PBEsol": 5.66, "RPBE": 4.78}, {"member": "44.0°, Σ57 (227)[1-10] symmetric tilt boundary", "r²SCAN": 5.28, "PBEsol": 5.48, "RPBE": 4.6}, {"member": "46.0°, Σ59 (3 3 10)[1-10] symmetric tilt boundary", "r²SCAN": 5.27, "PBEsol": 5.47, "RPBE": 4.59}, {"member": "50.5°, Σ11 (113)[1-10] symmetric tilt boundary", "r²SCAN": 5.39, "PBEsol": 5.59, "RPBE": 4.69}, {"member": "55.9°, Σ41 (338)[1-10] symmetric tilt boundary", "r²SCAN": 5.44, "PBEsol": 5.64, "RPBE": 4.74}, {"member": "61.0°, Σ97 (5 5 12)[1-10] symmetric tilt boundary", "r²SCAN": 5.65, "PBEsol": 5.87, "RPBE": 4.94}, {"member": "70.5°, Σ3 (112)[1-10] symmetric tilt boundary", "r²SCAN": 6.65, "PBEsol": 6.84, "RPBE": 5.84}, {"member": "80.6°, Σ43 (335)[1-10] symmetric tilt boundary", "r²SCAN": 5.56, "PBEsol": 5.77, "RPBE": 4.85}, {"member": "83.0°, Σ57 (558)[1-10] symmetric tilt boundary", "r²SCAN": 5.45, "PBEsol": 5.66, "RPBE": 4.75}, {"member": "86.6°, Σ17 (223)[1-10] symmetric tilt boundary", "r²SCAN": 5.33, "PBEsol": 5.53, "RPBE": 4.63}, {"member": "89.4°, Σ99 (7 7 10)[1-10] symmetric tilt boundary", "r²SCAN": 5.21, "PBEsol": 5.43, "RPBE": 4.53}, {"member": "93.4°, Σ17 (334)[1-10] symmetric tilt boundary", "r²SCAN": 5.14, "PBEsol": 5.34, "RPBE": 4.46}, {"member": "97.0°, Σ57 (445)[1-10] symmetric tilt boundary", "r²SCAN": 5.05, "PBEsol": 5.27, "RPBE": 4.39}, {"member": "99.4°, Σ43 (556)[1-10] symmetric tilt boundary", "r²SCAN": 5.1, "PBEsol": 5.33, "RPBE": 4.44}, {"member": "102.1°, Σ81 (778)[1-10] symmetric tilt boundary", "r²SCAN": 5.2, "PBEsol": 5.42, "RPBE": 4.53}, {"member": "109.5°, Σ3 (111)[1-10] symmetric tilt boundary", "r²SCAN": 5.09, "PBEsol": 5.31, "RPBE": 4.44}, {"member": "117.6°, Σ67 (776)[1-10] symmetric tilt boundary", "r²SCAN": 5.06, "PBEsol": 5.28, "RPBE": 4.4}, {"member": "121.0°, Σ33 (554)[1-10] symmetric tilt boundary", "r²SCAN": 5.01, "PBEsol": 5.23, "RPBE": 4.36}, {"member": "124.1°, Σ41 (443)[1-10] symmetric tilt boundary", "r²SCAN": 5.0, "PBEsol": 5.24, "RPBE": 4.36}, {"member": "129.5°, Σ11 (332)[1-10] symmetric tilt boundary", "r²SCAN": 5.22, "PBEsol": 5.45, "RPBE": 4.56}, {"member": "134.0°, Σ59 (553)[1-10] symmetric tilt boundary", "r²SCAN": 4.95, "PBEsol": 5.18, "RPBE": 4.3}, {"member": "136.0°, Σ57 (774)[1-10] symmetric tilt boundary", "r²SCAN": 4.86, "PBEsol": 5.1, "RPBE": 4.22}, {"member": "141.1°, Σ9 (221)[1-10] symmetric tilt boundary", "r²SCAN": 4.91, "PBEsol": 5.15, "RPBE": 4.28}, {"member": "145.1°, Σ89 (994)[1-10] symmetric tilt boundary", "r²SCAN": 4.75, "PBEsol": 4.96, "RPBE": 4.1}, {"member": "148.4°, Σ27 (552)[1-10] symmetric tilt boundary", "r²SCAN": 4.83, "PBEsol": 5.08, "RPBE": 4.22}, {"member": "153.5°, Σ19 (331)[1-10] symmetric tilt boundary", "r²SCAN": 4.85, "PBEsol": 5.08, "RPBE": 4.22}, {"member": "157.2°, Σ51 (772)[1-10] symmetric tilt boundary", "r²SCAN": 4.89, "PBEsol": 5.09, "RPBE": 4.24}, {"member": "159.9°, Σ33 (441)[1-10] symmetric tilt boundary", "r²SCAN": 4.96, "PBEsol": 5.15, "RPBE": 4.3}, {"member": "162.1°, Σ83 (992)[1-10] symmetric tilt boundary", "r²SCAN": 5.07, "PBEsol": 5.25, "RPBE": 4.39}, {"member": "163.9°, Σ51 (551)[1-10] symmetric tilt boundary", "note": "The grains are distorted even in their middles (an atom's neighbours lie up to 0.13 Å from their places), so the two boundaries interact. ", "r²SCAN": 5.14, "PBEsol": 5.32, "RPBE": 4.46}], "agreement": {"margin": 0.04, "all methods": {"on_each_member's_sign": {"agree": 36, "disagree": 0}, "on_each_pair's_order": {"agree": 581, "disagree": 0, "too_close_to_tell": 49}}, "PBEsol against r²SCAN": {"on_each_member's_sign": {"agree": 36, "disagree": 0}, "on_each_pair's_order": {"agree": 584, "disagree": 0, "too_close_to_tell": 46}, "mean_difference": 0.206, "mean_absolute_difference_as_percent_of_the_mean_size": 3.9, "mean_absolute_difference_in_changes_between_members_as_percent_of_their_mean_size": 6.1}, "RPBE against r²SCAN": {"on_each_member's_sign": {"agree": 36, "disagree": 0}, "on_each_pair's_order": {"agree": 583, "disagree": 0, "too_close_to_tell": 47}, "mean_difference": -0.686, "mean_absolute_difference_as_percent_of_the_mean_size": 12.9, "mean_absolute_difference_in_changes_between_members_as_percent_of_their_mean_size": 11.4}}}, {"quantity": "the excess volume, in Å³/Å²", "methods_and_checks": ["DFT at 0 K in the DFT code, on the lowest form that a search with potentials found, but for any that was set aside. r²SCAN relaxed it, and PBEsol and RPBE are single points, scaled to their own bulk volumes. The parted faces keep the boundary's repeat, with no larger reconstruction, and may keep part of the boundary. This sort missed its lab check, of clean boundaries in metals. The median of three of our higher-energy boundaries stood for a polycrystal. The energies were measured hot, and ours are at 0 K. Works of separation are unchecked."], "members": [{"member": "13.4°, Σ73 (1 1 12)[1-10] symmetric tilt boundary", "note": "The grains are distorted even in their middles (an atom's neighbours lie up to 0.13 Å from their places), so the two boundaries interact. ", "r²SCAN": 0.22}, {"member": "16.1°, Σ51 (1 1 10)[1-10] symmetric tilt boundary", "r²SCAN": 0.22}, {"member": "20.1°, Σ33 (118)[1-10] symmetric tilt boundary", "r²SCAN": 0.3}, {"member": "22.8°, Σ51 (117)[1-10] symmetric tilt boundary", "r²SCAN": 0.32}, {"member": "26.5°, Σ19 (116)[1-10] symmetric tilt boundary", "r²SCAN": 0.34}, {"member": "31.6°, Σ27 (115)[1-10] symmetric tilt boundary", "r²SCAN": 0.35}, {"member": "38.9°, Σ9 (114)[1-10] symmetric tilt boundary", "r²SCAN": 0.35}, {"member": "44.0°, Σ57 (227)[1-10] symmetric tilt boundary", "r²SCAN": 0.35}, {"member": "46.0°, Σ59 (3 3 10)[1-10] symmetric tilt boundary", "r²SCAN": 0.35}, {"member": "50.5°, Σ11 (113)[1-10] symmetric tilt boundary", "r²SCAN": 0.32}, {"member": "55.9°, Σ41 (338)[1-10] symmetric tilt boundary", "r²SCAN": 0.3}, {"member": "61.0°, Σ97 (5 5 12)[1-10] symmetric tilt boundary", "r²SCAN": 0.25}, {"member": "70.5°, Σ3 (112)[1-10] symmetric tilt boundary", "r²SCAN": 0.09}, {"member": "80.6°, Σ43 (335)[1-10] symmetric tilt boundary", "r²SCAN": 0.19}, {"member": "83.0°, Σ57 (558)[1-10] symmetric tilt boundary", "r²SCAN": 0.21}, {"member": "86.6°, Σ17 (223)[1-10] symmetric tilt boundary", "r²SCAN": 0.24}, {"member": "89.4°, Σ99 (7 7 10)[1-10] symmetric tilt boundary", "r²SCAN": 0.24}, {"member": "93.4°, Σ17 (334)[1-10] symmetric tilt boundary", "r²SCAN": 0.29}, {"member": "97.0°, Σ57 (445)[1-10] symmetric tilt boundary", "r²SCAN": 0.31}, {"member": "99.4°, Σ43 (556)[1-10] symmetric tilt boundary", "r²SCAN": 0.3}, {"member": "102.1°, Σ81 (778)[1-10] symmetric tilt boundary", "r²SCAN": 0.32}, {"member": "109.5°, Σ3 (111)[1-10] symmetric tilt boundary", "r²SCAN": 0.36}, {"member": "117.6°, Σ67 (776)[1-10] symmetric tilt boundary", "r²SCAN": 0.33}, {"member": "121.0°, Σ33 (554)[1-10] symmetric tilt boundary", "r²SCAN": 0.32}, {"member": "124.1°, Σ41 (443)[1-10] symmetric tilt boundary", "r²SCAN": 0.31}, {"member": "129.5°, Σ11 (332)[1-10] symmetric tilt boundary", "r²SCAN": 0.26}, {"member": "134.0°, Σ59 (553)[1-10] symmetric tilt boundary", "r²SCAN": 0.3}, {"member": "136.0°, Σ57 (774)[1-10] symmetric tilt boundary", "r²SCAN": 0.3}, {"member": "141.1°, Σ9 (221)[1-10] symmetric tilt boundary", "r²SCAN": 0.24}, {"member": "145.1°, Σ89 (994)[1-10] symmetric tilt boundary", "r²SCAN": 0.32}, {"member": "148.4°, Σ27 (552)[1-10] symmetric tilt boundary", "r²SCAN": 0.25}, {"member": "153.5°, Σ19 (331)[1-10] symmetric tilt boundary", "r²SCAN": 0.24}, {"member": "157.2°, Σ51 (772)[1-10] symmetric tilt boundary", "r²SCAN": 0.32}, {"member": "159.9°, Σ33 (441)[1-10] symmetric tilt boundary", "r²SCAN": 0.3}, {"member": "162.1°, Σ83 (992)[1-10] symmetric tilt boundary", "r²SCAN": 0.28}, {"member": "163.9°, Σ51 (551)[1-10] symmetric tilt boundary", "note": "The grains are distorted even in their middles (an atom's neighbours lie up to 0.13 Å from their places), so the two boundaries interact. ", "r²SCAN": 0.25}]}]}